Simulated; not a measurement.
{"formula": "BaBi2O4", "space_group": "C2/m", "property": "relaxed structure and formation energy", "method": {"name": "r²SCAN+rVV10", "program": "dft", "known_error": "On layered crystals in our tests, it missed measured formation enthalpies by 0.08 eV per atom and volumes by 1.9% on average. Its competing phases and elements may have used one too. Put on one zero, their energies agreed within 0.13 meV per atom in nine of ten, but about one magnetic run in fifty ended in another state."}, "notes": ["The values with spin–orbit coupling rest on a further run, with no atom moved. All the others leave it out. In our tests on four compounds of Pb, formation energies lay 0.12 eV per atom below measured enthalpies on average without the coupling, and 0.03 below with it.", "The hull is built from a list of measured and predicted phases of these elements, in the same method. Most of those were relaxed by a learned potential and then loosely by DFT, which in a few left the potential's cell as it was.", "Without spin–orbit coupling, which lowers free atoms of Tl, Pb, Bi and Po, the cohesive energy is too high.", "A label such as Bi1 counts that element's sites, in the structure's order.", "The formation energy is relative to bcc Ba, rhombohedral Bi and O₂ molecules.", "Our list of phases has no other structure of this formula, so none was compared.", "Without spin–orbit coupling, a wide gap in r²SCAN+rVV10 of an oxide of Bi is typically within about 10% of the measured edge of absorption.", "With spin–orbit coupling a gap in r²SCAN+rVV10 is usually too narrow, so it needn't be nearer the real one than the gap without."], "caution": "Some of these results are doubtful; see the notes after them.", "structure": {"cell": {"a": 19.614, "b": 4.425, "c": 6.076, "beta": 91.65}, "sites": [["Ba", "4i", 0.232, 0, 0.2672], ["Bi", "4i", 0.0993, 0, 0.8142], ["Bi", "4i", 0.4296, 0, 0.736], ["O", "4i", 0.0843, 0, 0.165], ["O", "4i", 0.2022, 0, 0.8403], ["O", "4i", 0.3367, 0, 0.5785], ["O", "4i", 0.4033, 0, 0.0739]], "relaxed_in": "r²SCAN+rVV10", "before_relaxation": {"source": "a calculated one, made by putting other elements into a structure from the Materials Project or the Crystallography Open Database and relaxing it with the learned potential PET-OMat", "space_group": "C2/m", "cell": {"a": 20.827, "b": 4.464, "c": 7.084, "beta": 97.11}, "sites": [["Ba", "4i", 0.2468, 0, 0.2515], ["Bi", "4i", 0.0935, 0, 0.8898], ["Bi", "4i", 0.4097, 0, 0.7161], ["O", "4i", 0.0986, 0, 0.1979], ["O", "4i", 0.1915, 0, 0.8764], ["O", "4i", 0.3132, 0, 0.6079], ["O", "4i", 0.4085, 0, 0.0217]]}}, "values": {"formation_energy_eV_per_atom": -1.879, "energy_above_hull_meV_per_atom": 0, "cohesive_energy_eV_per_atom": 4.55, "band_gap_eV": 3.05, "gap_is_direct": false, "least_direct_gap_eV": 3.07, "density_g_per_cm3": 7.8, "volume_Å3_per_atom": 18.83, "magnetic_order": "none", "formation_energy_with_spin_orbit_eV_per_atom": -1.774, "band_gap_with_spin_orbit_eV": 2.89, "least_direct_gap_with_spin_orbit_eV": 2.91, "dimensions_of_bonding": 2, "is_polar": false, "nearest_neighbours_Å": {"Bi–O": 2.02, "Ba–O": 2.64}, "neighbours": {"Ba": "7 O at 2.64 to 2.95 Å [2 more O at 3.55 to 3.59 Å]", "Bi1 and Bi2": "4 O at 2.02 to 2.32 Å [BiO₄, all to one side, with angles of 73 to 146°]", "O1": "3 Bi (1 at 2.16 and 2 at 2.31 Å) and 1 Ba at 2.95 Å", "O2 and O3": "1 Bi at 2.02 to 2.03 Å and 3 Ba at 2.64 to 2.77 Å", "O4": "3 Bi (1 at 2.13 and 2 at 2.32 Å)"}, "shortest_distances_of_other_pairs_Å": {"Bi–Bi": 3.57, "Ba–Ba": 3.64, "Ba–Bi": 3.73}, "lowest_mixture_of_other_formulas": [{"formula": "Ba2Bi2O5", "space_group": "P2_1/c", "share_of_atoms": 0.643, "formation_energy_eV_per_atom": -2.157, "structure_is_from": "the Materials Project"}, {"formula": "Bi2O3", "space_group": "P2_1/c", "share_of_atoms": 0.357, "formation_energy_eV_per_atom": -1.346, "structure_is_from": "the Materials Project"}], "energy_above_that_mixture_meV_per_atom": -11}, "notes_on_the_results": {"notes": ["DFT reaches this structure both by itself and after a learned potential has taken the relaxation's first steps. No distortion of lower symmetry was looked for, except any that an order of spins or orbitals brings, so the crystal may be unstable against one.", "The crystal's relaxation moved far from the starting structure.", "Through its 7 O, Ba shares edges with 6 Ba and 3 Bi, and corners with 3 Bi. Through its 4 O, Bi1 shares edges with 1 Ba and 2 Bi, and corners with 2 Ba and 2 Bi (Bi–O–Bi 146°). Through its 4 O, Bi2 shares edges with 2 Ba and 2 Bi, and corners with 1 Ba and 2 Bi (Bi–O–Bi 146°).", "The strongest bonds, judged by their lengths, form layers, and the shortest contact between those is Bi–O at 3.44 Å.", "No moments survive from a start with parallel spins.", "The band gap is indirect, from a point near k = (0.02, 0.37, 0.49) to a point near k = (0, 0.32, 0.49). At their nearest, the two edges' k-points lie 0.07 Å⁻¹ apart. The least direct gap lies at a point near k = (0.01, 0.34, 0.49). Here k is in the reciprocal axes of the conventional cell."]}, "run_times": {"relaxation_and_ground_state": ["The learned potential PET-MAD, first guess at the structure, which DFT may not use (14 atoms): 24 s on 4 vCPUs (Intel Xeon).", "r²SCAN+rVV10 single point, 2 runs (14 atoms, spin-polarised): 3 s (36 k-points) and 3 s (35 k-points) on one H100 GPU.", "r²SCAN+rVV10 single point (14 atoms, 25 k-points): 10 s on 4 vCPUs (Intel Xeon Platinum 8175M).", "r²SCAN+rVV10 relaxation (14 atoms, 36 k-points, 10 steps): 17 s on 4 vCPUs (Intel Xeon 6975P-C).", "r²SCAN+rVV10 relaxation, 3 runs (14 atoms): from 3 s (36 k-points, 2 steps) to 5 s (25 k-points, 9 steps) on one H100 GPU, summing to 11 s.", "r²SCAN+rVV10 relaxation (14 atoms, 144 k-points, 2 steps): 32 s on 16 vCPUs (Intel Xeon).", "r²SCAN+rVV10 single point with band energies, 3 runs (14 atoms, 36 k-points): from 15 s (bands at 41 k-points) to 27 s (bands at 60 k-points) on 4 vCPUs, summing to 59 s.", "r²SCAN+rVV10+SOC single point with band energies (14 atoms, 25 k-points, bands at 11 k-points): 3 s on one H100 GPU.", "r²SCAN+rVV10+SOC single point with band energies (14 atoms, 25 k-points, with a search for the band edges over many further k-points): 17 s on 16 vCPUs (Intel Xeon).", "Together these used 20 vCPU-minutes and 20 s of an H100."]}}